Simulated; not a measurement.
{"material": "amorphous Ge₃₉Sb₂₁Se₂₄S₁₆", "family": "infrared chalcogenide glasses", "design": {"base": "Ge", "second": "Se", "second_percent": 24, "third": "S", "third_percent": 16, "fourth": "Sb", "fourth_percent": 21}, "nominal_atomic_percent": {"Ge": 39.0, "S": 16.0, "Sb": 21.0, "Se": 24.0}, "method": "A learned potential (a NEP) cooled 6 melts of about 100 atoms (starting temperature 1200 K) at 0.7 K/ps, under 0.3 GPa, and another, PET-MAD, annealed them. r²SCAN+rVV10 then relaxed each glass's atoms and volume at 0 K. The melts were cooled under a load, which was chosen to bring six trial glasses near their measured densities. So fast a quench leaves more disorder than a real glass has, and the composition may really crystallise or unmix. VASP then calculated the cells in r²SCAN+rVV10 at one k-point, without spin. A cell counts as relaxed if no force is over 0.15 eV/Å. A learned potential proposes how the ions follow a strain or a field, and directions in which it slides are pinned. That can leave one cell's modulus a fifth too high. The moduli are Voigt's averages, an upper bound. Neighbours are counted within 0.4 Å of the sum of their covalent radii but not across four-membered rings, and their means are over the atoms. The mean bond length averages each kind of bond's median. The formation energy is from the elements' crystals and molecules, whose runs had their own cutoff and k-meshes, with no correction. The electrons' responses are plain r²SCAN's. The spectrum is of independent electrons on a finer mesh, with the empty bands raised by HSE06's shift. Tauc's line is fitted where α is 100,000 to 400,000 per cm. The index is at 1550 nm, from that spectrum alone. The index leaves out the defects' absorption, below the Tauc gap or under 0.25 eV in r²SCAN. A nearly gapless cell's index can be a fifth from the others'.", "check_against_measurements": {"summary": "Against measurements on chalcogenide films and glasses, this method's mean error, and its root-mean-square error in a change, were: density 3% low and 4% (32 cases, and 1 with no value); Young's modulus 14% low and 20% (32 cases); index 7% high and 11% (18 cases); dielectric constant κ 4% high and 24% (8 cases, and 2 with no value); Tauc gap 22% low and 29% (27 cases). Over amorphous materials of all sorts, they were 1% high and 2% for 50 bond lengths, and 1% high and 13% for 53 coordination numbers. Between like materials the Tauc gap did no better than predicting no change. There were too few cases to judge dielectric constant κ. No formation energy or thermal conductivity was compared.", "properties": {"density": {"bar": "met", "least_change_taken_as_resolved": "10%"}, "Young's modulus": {"bar": "missed, with an error in a change of 20%, against a bar of 13% and 44% for predicting no change", "least_change_taken_as_resolved": "22%"}, "refractive index": {"bar": "missed, with an error in a change of 11%, against a bar of 3.5% and 22% for predicting no change", "least_change_taken_as_resolved": "13%"}, "mean bond length": {"bar": "missed, with an error in a change of 2.7% among films, against a bar of 2% and 22% for predicting no change", "least_change_taken_as_resolved": "4%"}, "mean coordination number": {"bar": "missed, with an error in a change of 13% (15% among films), against a bar of 10% and 69% for predicting no change", "least_change_taken_as_resolved": "17%"}}, "failed": {"Tauc gap, between like materials": "an error in a change of 29%, against a bar of 9% and 24% for predicting no change"}}, "remarks": ["Tauc's line is fitted to the cells' mean r²SCAN spectrum of independent electrons, raised by that much, where α is 100,000 to 400,000 cm⁻¹."], "density_g_per_cm3": {"mean": 4.826, "standard_error": 0.033, "cells": 6}, "youngs_modulus_gpa": {"mean": 35.001, "standard_error": 1.673, "cells": 6}, "refractive_index": {"mean": 4.015, "standard_error": 0.139, "cells": 4}, "tauc_gap_ev": {"mean": 0.663, "standard_error": 0.086, "cells": 4}, "mean_coordination": {"mean": 3.003, "standard_error": 0.021, "cells": 6}, "mean_bond_length_angstrom": {"mean": 2.515, "standard_error": 0.004, "cells": 6}, "formation_energy_ev_per_atom": {"mean": -0.078, "standard_error": 0.002, "cells": 6}, "reuss_lower_bound_on_youngs_modulus_gpa": 33.245, "neighbours": {"Ge": {"Ge": {"number": 1.111, "median_distance_angstrom": 2.51}, "S": {"number": 0.795, "median_distance_angstrom": 2.296}, "Sb": {"number": 0.679, "median_distance_angstrom": 2.703}, "Se": {"number": 1.167, "median_distance_angstrom": 2.423}}, "S": {"Ge": {"number": 1.938, "median_distance_angstrom": 2.296}, "Sb": {"number": 0.312, "median_distance_angstrom": 2.515}}, "Sb": {"Ge": {"number": 1.262, "median_distance_angstrom": 2.703}, "S": {"number": 0.238, "median_distance_angstrom": 2.515}, "Sb": {"number": 1.254, "median_distance_angstrom": 2.91}, "Se": {"number": 0.349, "median_distance_angstrom": 2.641}}, "Se": {"Ge": {"number": 1.896, "median_distance_angstrom": 2.423}, "Sb": {"number": 0.306, "median_distance_angstrom": 2.641}}}, "spectrum": {"note": "Near and below the gap it includes the defect states that so fast a quench leaves.", "photon_energy_ev": [0.2, 0.7, 1.2, 1.7, 2.2, 2.7, 3.2, 3.7], "epsilon_2": [0.0, 2.986, 4.769, 7.608, 10.237, 11.633, 12.934, 12.882]}, "notes_on_the_results": {"remarks": ["Cell 1 gave no response to a field. Its Born charges missed their sum rule by over 0.1 e an atom, as a stalled run's can, and it is left out.", "Cell 2 gave no response to a field. Its ε∞ was very uneven or far too large, as a level in the gap can make it, and is left out.", "Cell 3 gave no response to a field. Its Born charges missed their sum rule by over 0.1 e an atom, as a stalled run's can, and it is left out.", "HSE06's highest filled and lowest empty levels at Γ, which may be a defect's, lie 0.68, 0.74, 1.10, 0.56 eV apart in the cells. It puts the six levels on each side of the gap 0.33 eV further apart, on average, than r²SCAN does.", "The cells' own indices are 4.130, 4.231, 3.600, 4.101, and those cells' mean density is 4.818 g/cm³.", "These cells' mean spectrum absorbs at the index's wavelength (α is about 30,000 cm⁻¹), so that figure is the real part."]}, "run_times": ["melt and quench on a learned NEP in LAMMPS, and an anneal on PET-MAD-S 1.6, 6 runs (97 to 103 atoms): 1,068 to 1,661 s each on 4 vCPUs (AMD EPYC).", "r²SCAN+rVV10 relaxation in VASP, 6 runs (97 to 103 atoms): 311 to 1,408 s each on 16 vCPUs (AMD EPYC, Intel Xeon).", "r²SCAN response to a field in VASP, 4 runs (97 to 103 atoms): 3,297 to 5,682 s each on 16 vCPUs (AMD EPYC).", "r²SCAN+rVV10 elastic constants in VASP, 6 runs (97 to 103 atoms): 854 to 2,780 s each on 16 vCPUs (AMD EPYC).", "HSE06 levels in VASP, 4 runs (97 to 103 atoms): 176 to 284 s each on 16 vCPUs (AMD EPYC).", "r²SCAN optical spectrum in VASP, 4 runs (97 to 103 atoms): 530 to 977 s each on 16 vCPUs (AMD EPYC).", "r²SCAN+rVV10 force constants in VASP, 2 runs (103 atoms): 645 to 769 s each on 16 vCPUs (AMD EPYC)."]}